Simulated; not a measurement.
{"formula": "NaAlSeS", "space_group": "I2_12_12_1", "property": "Bader charges", "method": {"name": "r²SCAN, with Bader's analysis of the density", "program": "our DFT code", "known_error": "In our tests on over 100 crystals, our DFT code's and VASP's mean charges of an element differed by 0.01 e in the median, and by about 0.3 e at most, in perchlorates, where our DFT code's match a calculation with all the electrons."}, "notes": ["A Bader charge is not an oxidation state: in a salt it's usually smaller, and in an alloy it also counts how the atoms share the space.", "Our own script averages the atoms' charges, and gives any maximum of the density on a bond between two like atoms of a non-metal or metalloid to those atoms.", "The remaining notes are on the crystal's structure and ground state.", "The gap in r²SCAN is typically 20 to 30% too narrow, by our tests."], "caution": "The crystal's structure or ground state is in some doubt; see the notes after the results.", "structure": {"cell": {"a": 6.351, "b": 6.513, "c": 9.37}, "sites": [["Na", "4c", 0, 0.25, 0.1026], ["Al", "4c", 0, 0.25, 0.6189], ["Se", "4a", 0.695, 0, 0.25], ["S", "4b", 0.25, 0.928, 0]], "relaxed_in": "r²SCAN", "starting_structure": "a calculated one from the Open Quantum Materials Database"}, "values": {"mean_charges_e": {"Na": 0.86, "Al": 2.3, "Se": -1.55, "S": -1.61}, "mean_basin_volumes_Å3": {"Na": 10.4, "Al": 5.7, "Se": 42.9, "S": 37.9}}, "ground_state": {"method": "r²SCAN", "program": "our DFT code", "energy_above_hull_meV_per_atom": 7, "magnetic_order": "none"}, "notes_on_the_results": {"notes": ["The remaining notes are on the crystal's structure and ground state.", "The crystal lies 7 meV per atom above another structure of this formula, one from our own calculations in space group Pnma."]}, "run_times": {"this_property": ["Our DFT code, r²SCAN single point with Bader charges (8 atoms, 200 k-points): 30 s on 4 vCPUs (Intel Xeon)."]}}